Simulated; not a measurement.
{"property": "adsorption energy", "adsorbate": "ZrCp(NMe2)3", "adsorbate_name": "(cyclopentadienyl)tris(dimethylamido)zirconium", "adsorbate_formula": "C11H23N3Zr", "surface": "bare β-Ga₂O₃(010)", "series": ["Adsorption of compounds of Zr on bare β-Ga₂O₃(010), changing the ligands", "Adsorption of ZrCp(NMe2)3 on bare oxides, changing the oxide", "Adsorption of ZrCp(NMe2)3 on β-Ga₂O₃(010), changing how the surface is ended"], "definition": "The energy of the slab with one adsorbate, less those of the relaxed clean slab and the free adsorbate, so that a negative one means binding. It has no zero-point, thermal or spin–orbit term.", "method": "Plane-wave PAW DFT, with a dipole correction and Gaussian smearing of 0.01 eV, extrapolated to none. r²SCAN+rVV10 relaxed the slabs at a cutoff of 570 eV with the Γ point. rev-vdW-DF2, RPBE-D3, HSE06-D3 and ωB97M-V are self-consistent single points on those structures, at 510 eV (570 for ωB97M-V). D3 is the dftd3 library's, with zero damping for RPBE and Becke–Johnson damping for HSE06. The free adsorbate is in a box, at Γ, relaxed from a conformer that the learned potential OrbMol chose. The DFT code's cutoffs are the middle of a smooth edge, and its single points have its search for lower electronic states. The slab's runs have no spin, and that with the adsorbate was tested for a magnetic state.", "slab": "The slab was cut from the bulk crystal, with 6 planes, of which the lowest 2 are held. Its back is bare and relaxed. Its cell has 48 Ga and 72 O, and one adsorbate on one side, which is 0.73 per nm².", "search": "The learned potential PET-MAD with D3 and another learned potential proposed poses from 240 starts and 48 further moves. DFT took a few steps in 14 trials, and went on to relax 1. The search was for the whole molecule, and didn't look for its reactions, whose products may lie much lower. A further search with PET-MAD, from 80 more starts, let the molecule's ligands slip on its metal, and DFT's trials include its best whole poses. Starts were put in contact, so a barrier may lie between the gas and a structure here.", "known_errors": "Against 25 measured energies of small molecules on bare MgO, TiO₂ and ZnO, r²SCAN+rVV10 passed our check. It missed them by 0.12 eV on average (20% of their mean), always binding too strongly, and changes between like cases by 0.08 eV (23%). The other methods' errors in the energies were 9% in rev-vdW-DF2, 17% in RPBE-D3, 24% in HSE06-D3 and 19% in ωB97M-V. None of those adsorbates had Zr, so this case counts as unchecked. In 76 adsorptions of molecules on silicon and, less often, its oxide and nitride, mostly weak ones, the mean differences from our values corrected to CCSD(T) were 8% (0.05 eV) for r²SCAN+rVV10, 10% for rev-vdW-DF2, 12% for ωB97M-V, 15% for RPBE-D3 and 17% for HSE06-D3. In 70 random cases, two searches that were at least as thorough as this one differed by over 0.05 eV in five (by up to 1.2 eV, or about 50%), and in a sixth only one of them found a minimum with the molecule whole. So a lower structure is missed in a few per cent or more. In 25 cases, 1.3 to 2 times the area moved the energy by 0.02 eV on average (1%), and 0.19 at most. In 27 cases on nine crystalline faces, a slab half as thick again moved it by 0.01 eV on average (1%) and 0.08 at most, but on rutile TiO₂(110) the thickness moved it by up to 0.3 eV (12%).", "notes": ["The energies here count from a higher, metastable form."], "adsorption_energy_eV": {"r²SCAN+rVV10": -4.7, "rev-vdW-DF2": -4.09, "RPBE-D3": -3.96, "HSE06-D3": -4.82, "ωB97M-V": -5.01}, "agreement": "The 5 functionals agree on the sign. They span 1.05 eV, or 22% of r²SCAN+rVV10's value.", "in_r²SCAN+rVV10": {"geometry": {"about": "A bond here is a distance within 0.4 Å of the sum of two covalent radii, or 0.3 Å with H.", "binding": "Its Zr is bonded to 2 O of the surface; 2 of its N are each bonded to 1 Ga of the surface. Within the slab 4 Ga–O bonds opened and 3 Ga–O bonds formed.", "bonds_to_the_surface": {"adsorbate Zr (which had bonds to 5 C and 3 N) to surface O (which had bonds to 2 Ga)": {"ang": [2.18, 2.54], "bond_index_ICOBI": [0.5, 0.24]}, "adsorbate N (which had bonds to 2 C and 1 Zr) to surface Ga (which had bonds to 4 O)": {"ang": [1.89, 1.95], "bond_index_ICOBI": [0.69, 0.62]}}, "height_of_its_lowest_C_over_the_outermost_O_ang": 0.95, "its_most_changed_bonds_free_and_adsorbed_ang": {"Zr–N": [[2.061, 2.422], [2.061, 2.386], [2.073, 2.096]], "Zr–C": [[2.536, 2.617], [2.588, 2.533], [2.567, 2.607], [2.561, 2.59]], "C–N": [[1.442, 1.488], [1.446, 1.482], [1.446, 1.469], [1.444, 1.46]]}, "largest_move_in_the_slab_but_for_H_ang": {"O": 2.45}, "shortest_distance_to_its_periodic_images_ang": 4.89}, "parts_of_the_energy_eV": {"straining_the_slab": 2.07, "straining_the_adsorbate": 3.09, "between_its_periodic_images_without_the_slab": -0.02, "joining_the_two_in_those_shapes": -9.84}, "rVV10's_term_within_the_whole_eV": -1.03, "bader_charges_e": {"net_on_the_adsorbate's_atoms": 0.38, "at_its_closest_bonds_before_and_after": {"adsorbate N (which had bonds to 2 C and 1 Zr)": [-1.24, -1.25], "surface Ga (which had bonds to 4 O)": [1.92, 1.84], "adsorbate Zr (which had bonds to 5 C and 3 N)": [2.31, 2.4], "surface O (which had bonds to 2 Ga)": [-1.23, -1.32]}}, "dipole_of_the_free_adsorbate_debye": 0.41, "shift_of_the_vacuum_level_on_adsorption_eV": -0.72, "structure": {"about": "In Å, from the slab's nearest atom, with z along the outward normal.", "cell_ang": [[11.595, 0.0, 0.0], [-2.913, 11.854, 0.0], [0.0, 0.0, 32.0]], "adsorbate": ["Zr 1.81 1.38 2.29", "C 3.32 1.56 4.33", "C 4.13 1.00 3.31", "C 3.66 -0.29 3.05", "C 2.56 -0.54 3.90", "C 2.36 0.60 4.70", "H 3.43 2.54 4.76", "H 4.96 1.47 2.80", "H 4.08 -1.00 2.34", "H 2.00 -1.46 3.98", "H 1.60 0.70 5.45", "C 1.88 4.63 2.62", "N 2.71 3.58 2.03", "C 4.12 3.90 2.38", "H 1.91 4.55 3.72", "H 2.26 5.62 2.37", "H 0.84 4.54 2.29", "H 4.37 4.92 2.06", "H 4.81 3.22 1.88", "H 4.29 3.83 3.46", "C -1.10 2.48 2.86", "N 0.23 2.21 3.40", "C 0.24 2.76 4.74", "H -1.86 2.15 3.59", "H -1.26 3.56 2.71", "H -1.28 1.98 1.92", "H -0.15 3.79 4.73", "H -0.41 2.19 5.41", "H 1.24 2.80 5.18", "C 1.50 -1.75 1.37", "N 0.60 -0.62 1.68", "C -0.49 -1.04 2.58", "H 1.69 -2.36 2.25", "H 1.03 -2.40 0.63", "H 2.45 -1.40 0.98", "H -0.97 -1.96 2.21", "H -0.10 -1.22 3.59", "H -1.24 -0.25 2.64"], "nearest_atoms_of_the_slab": ["Ga 0.00 0.00 0.00", "Ga 2.88 3.53 0.09", "O 0.19 1.77 0.38", "O 2.85 1.50 0.38", "O 0.25 -4.40 1.29", "O -2.78 1.53 0.28", "Ga 1.86 -4.51 0.51", "O -2.30 -2.47 0.29", "O 3.07 5.55 0.06", "O 6.01 5.85 0.48", "O 3.54 -3.61 0.47", "O -0.07 5.69 0.19", "O 5.77 1.34 0.32", "Ga 1.56 6.54 -0.03", "O 4.27 -0.87 -0.90", "O 1.31 -0.46 -1.29", "O 6.20 -2.00 0.88", "Ga 2.92 0.44 -1.09", "Ga -2.91 3.27 -0.16", "O 1.52 -4.53 -1.36", "Ga 5.88 -0.41 0.05", "Ga 4.01 -2.73 -1.23", "O 4.38 3.63 -1.09", "Ga 4.77 5.74 -0.87", "Ga 5.79 2.42 -1.13", "Ga -1.57 -2.60 -1.39", "O -2.71 5.06 0.07", "O -1.29 -0.54 -1.26", "Ga 6.05 -0.47 -2.98"]}}, "orbital_levels_from_the_vacuum_eV": {"about": "A thin slab's edges differ from a thick crystal's, and may be those of either face. An empty level within 1.2 eV of the vacuum is left out.", "r²SCAN+rVV10": {"clean_slab_over_the_whole_zone": {"highest_filled": -6.41, "lowest_empty": -4.49}, "free_adsorbate": {"highest_filled": -4.51}, "with_the_adsorbate_on_the_mesh": {"highest_filled": -5.09, "lowest_empty": -3.67, "shares_of_those_on_the_adsorbate": [0.98, 0.03]}}, "HSE06": {"clean_slab_over_the_whole_zone": {"highest_filled": -7.19, "lowest_empty": -4.08}, "free_adsorbate": {"highest_filled": -5.11}, "with_the_adsorbate_on_the_mesh": {"highest_filled": -5.61, "lowest_empty": -3.32, "shares_of_those_on_the_adsorbate": [0.98, 0.02]}}}, "runs_below": "They are those on the slab with its adsorbate, and any that ran out of memory. The references' had like inputs, and are left out with their warnings. The first steps were stopped after six on purpose, which the DFT code can call a failure.", "run_times": ["run in the DFT code that needed more memory, 3 runs: 65 to 964 s each on 8 vCPUs (AMD EPYC, Intel Xeon).", "relaxations with a learned potential, and not DFT (158 atoms): 55 s on one shared H100.", "search for poses with the learned potential PET-MAD-S 1.6.0 and D3, 2 runs (158 atoms): 2,332 to 2,678 s each on 16 vCPUs (AMD EPYC).", "r²SCAN+rVV10 first steps from several poses in the DFT code, 4 runs (158 atoms): 285 to 971 s each on 8 vCPUs (AMD EPYC).", "r²SCAN+rVV10 relaxation (158 atoms): 157 s on 8 vCPUs (AMD EPYC).", "r²SCAN+rVV10 single point (158 atoms): 166 s on 16 vCPUs (AMD EPYC).", "rev-vdW-DF2 and RPBE single points (158 atoms): 64 s on 8 vCPUs (AMD EPYC).", "HSE06 single point (158 atoms): 953 s on 8 vCPUs (Intel Xeon).", "ωB97M-V single point (158 atoms): 948 s on 16 vCPUs (AMD EPYC)."]}